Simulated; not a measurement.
{"material": "perovskite SrTiO₃ with 3 Ba for Sr in 4 formula units, in the lowest arrangement found, as a (001) film at −1% biaxial strain", "wanted": "its permittivity, soft modes and gap, as a capacitor's dielectric", "series": ["perovskite SrTiO₃ with n times 1 Ba for Sr, in the lowest arrangement found, as a (001) film at −1% biaxial strain: the share changes", "perovskite SrTiO₃ with 3 Ba for Sr in 4 formula units, in the lowest arrangement found, as a (001) film under biaxial strain: the strain changes"], "method": "Plane-wave PAW DFT in VASP 6.6.1 (a patched build, r10), at 0 K and without spin, in a neutral periodic cell, SrBa₃Ti₄O₁₂. It has a cutoff of 600 eV, mostly the GW potentials, a correction for Pulay stress, and 16 k-points, moved a quarter of a step off Γ. The learned potential PET-MAD searched for distortions from 33 shaken starts, and PBEsol relaxed its lowest 2 minima and went on from the lowest. Each functional relaxed the atoms and the lattice itself, and went on downhill wherever a vibration at Γ was unstable, alone or with a strain, whose stiffness was taken from the learned potential. So only distortions with this cell's period were tried. The film is a bulk cell with no surfaces, which can stretch and shear out of its plane. Its strain is counted from the stress-free cell's lattice in the same functional, made cubic at its own volume, and is positive in tension. Force constants are by central differences: along all 57 directions in PBEsol, and along the soft and polar ones (14 in r²SCAN+rVV10 and 16 in the LDA) in the others, with PBEsol's between the rest. Optical permittivities and Born charges are by perturbation theory, which VASP doesn't have for meta-GGAs. So each permittivity that is labelled r²SCAN+rVV10 has that functional's structure and forces, but PBEsol's optical part and Born charges on that structure. For fields of 1 MV/cm, the atoms are relaxed at fixed strain under the field's forces on their zero-field Born charges, with the symmetry that the field leaves. Gaps are on a finer mesh through Γ. A hybrid's is for the r²SCAN+rVV10 structure, as PBEsol's gap there plus the hybrid's change from it on a coarse mesh. The dielectric-dependent hybrid is PBE0 with its share of exact exchange set to 1 over PBEsol's mean optical permittivity there.", "definitions": "Permittivities are relative and at fixed strain, for one domain with classical ions at 0 K, and have no part from moving walls, hopping defects or carriers. a, b and c are the conventional axes of the ideal perovskite structure, as this cell deforms them. Where it shears them, values along a, b and c are along the three perpendicular directions that lie nearest to them. A mean is a third of the trace. A numerical range is for every force constant being 0.1 eV/Å² stiffer or softer, and a permittivity is given as over a value where a direction that carries a dipole is too flat to resolve. The permittivity between two fields is the change in electric displacement over the change in field, each applied to the relaxed cell. An axis's soft mode is the lowest transverse vibration that gives at least a tenth of the ions' permittivity along it, or else the one that gives most. Where several give about a tenth, a slight change in the forces can change which that is. Even with no strain, a film's plane can split equal vibrations, and so their share. A negative frequency is an imaginary one. A polar distortion is one that allows a polarisation which the ions on their ideal sites wouldn't, and may be only a dopant's off-centring. Shifts are from the nearest ideal sites, less the anions' mean shift. Their polarisation has no part from the electrons, and includes that of the atoms that move around a dopant or vacancy, which isn't ferroelectricity. Space groups hold within 0.012 Å, and coordinations are Hoppe's effective ones. A cell's framework is the bonds of the cations on Ti's sites, up to 1.3 times each one's mean length. The cell counts as its phase while it keeps most of the ideal framework's bonds, gains few others, and keeps roughly its shape, so it may be tilted, distorted, or rebuilt around a dopant.", "known_errors": ["Against measurements, where the first method is judged by marks that were set beforehand. In these checks alone, a cell with any polar distortion counts as having a 1/ε of 0, since none of the measured crystals is ferroelectric.", "1/ε of titanates and KTaO₃ at room temperature, in r²SCAN+rVV10, PBEsol and the LDA: 5 values are off by a mean 46%, 61% and 32%, or with signs −43%, −61% and −12% (mark 20%). That misses. Scored again afterwards, with each polar cell's own permittivity: 5 values are off by a mean 36%, 42% and 32%, or with signs −33%, −41% and −12%.", "1/ε of rutile, titanates and BaZrO₃ under 50 K, in r²SCAN+rVV10, PBEsol and the LDA: 6 values are off by a mean 32%, 49% and 31%, or with signs −27%, −49% and −2.7% (mark 20%). That misses.", "1/ε between undoped oxides or their axes, in r²SCAN+rVV10, PBEsol and the LDA: 20 changes are off by 23%, 24% and 26% of their mean size (mark 50%); the sign is right in 20, 20 and 20 of 20 (mark 80%). That passes. Scored again afterwards, with each polar cell's own permittivity: 20 changes are off by 24%, 26% and 26% of their mean size; the sign is right in 20, 19 and 20 of 20.", "1/ε with doping or alloying, in rutile, perovskites and MgO, where Al in rutile has only a sign, in r²SCAN+rVV10, PBEsol and the LDA: 7 changes are off by 132%, 122% and 136% of their mean size (mark 50%); the sign is right in 8, 5 and 7 of 10 (mark 80%). That misses. Scored again afterwards, with each polar cell's own permittivity: 7 changes are off by 62%, 72% and 63% of their mean size; the sign is right in 8, 6 and 7 of 10.", "Whether a crystal, alloy or strained film is ferroelectric when cold, in r²SCAN+rVV10, PBEsol and the LDA: it's right in 17, 15 and 17 of 19 (mark 80%). That passes.", "Anatase's soft mode under strain, with no measurement on strained rutile, in r²SCAN+rVV10, PBEsol and the LDA: 3 changes are off by 113%, 121% and 62% of their mean size (mark 50%); the sign is right in 3, 3 and 3 of 3 (mark 100%). That misses.", "SrTiO₃'s permittivity between ±1 MV/cm at room temperature, from a fit that is probably extrapolated, and which of two directions in rutile a field lowers more, in r²SCAN+rVV10, PBEsol and the LDA: 1 value is off by 39%, 54% and 17%, or with signs 39%, 54% and 17% (mark 30%); the sign is right in 1, 1 and 1 of 1 (mark 100%). That misses.", "Undoped oxides' soft modes at room temperature, in r²SCAN+rVV10, PBEsol and the LDA: 11 values are off by a mean 17%, 27% and 15%, or with signs −14%, −27% and −9% (mark 15%). That misses.", "Lattice constants from rutile to RuO₂, IrO₂ and SnO₂, in r²SCAN+rVV10, PBEsol and the LDA: 6 changes are off by 10%, 17% and 16% of their mean size (mark 20%); the sign is right in 6, 6 and 6 of 6 (mark 100%). That passes.", "Undoped oxides' lattice constants at room temperature, in r²SCAN+rVV10, PBEsol and the LDA: 12 values are off by a mean 0.2%, 0.3% and 1.2%, or with signs −0.2%, −0.3% and −1.2% (mark 0.5%). That passes.", "Undoped oxides' optical permittivity, which for the first method is PBEsol's on its structure, in r²SCAN+rVV10, PBEsol and the LDA: 7 values are off by a mean 15%, 16% and 15%, or with signs 15%, 16% and 15% (mark 10%). That misses.", "Undoped oxides' gaps, mostly optical ones, in HSE06, the dielectric-dependent hybrid, r²SCAN+rVV10, PBEsol and the LDA: 18 values are off by a mean 8%, 6%, 29%, 42% and 40%, or with signs −2.6%, 3.0%, −29%, −42% and −40% (mark 10%); 11 changes are off by 38%, 20%, 38%, 48% and 43% of their mean size (mark 50%); the sign is right in 10, 11, 10, 9 and 10 of 11 (mark 80%). That passes.", "Undoped SrTiO₃ is slightly ferroelectric here in r²SCAN+rVV10 and PBEsol, but not in the LDA, so a change that undoes this can raise its permittivity. The real crystal isn't polar even when cold, because of its ions' quantum motion, which is left out here.", "A ferroelectric cell's permittivity is that of one frozen domain. So a dopant or strain that makes it more polar can lower it here, and yet raise it at room temperature, by bringing the Curie point nearer. No such permittivity has a check against measurements.", "A finer k-mesh moved a soft mode's force constant by up to 0.1 eV/Å² in rutile, anatase and SrTiO₃, which is about 3% of a permittivity of 100, and 30% of one of 1,000. Equivalent axes can differ by as much. Four cases were repeated whole on finer meshes, which moved their gaps by under 1%.", "In the first 63 repeats in Quantum ESPRESSO, with other potentials, PBEsol's 1/ε differed by a median 3%. Soft crystals differed more: KTaO₃'s permittivity was about 330 here and 2,500 there, and BaO's 109 and 75.", "A doped cell is one arrangement, and not an average over them. So the arrangement, and the cell's shape, can decide the sign of a change, and of a trend with the share.", "The learned potential slightly favours polar forms. Of the first 135 cells that were searched again from another seed, two ended lower, by 1 and 4 meV per formula unit. "], "doubts": ["Some of these results are doubtful; see the notes after them."], "static_permittivity_normal_to_the_film": {"r²SCAN+rVV10": 34.9, "PBEsol": 38.0, "LDA": 45.4}, "static_permittivity_along_a_b_c": {"r²SCAN+rVV10": [319, 319, 34.8], "PBEsol": [438, 438, 38.0], "LDA": [316, 316, 45.4]}, "mean_static_permittivity": {"r²SCAN+rVV10": 224, "PBEsol": 305, "LDA": 226}, "principal_static_permittivities": {"r²SCAN+rVV10": [30.9, 258, 383], "PBEsol": [34.4, 365, 520], "LDA": [45.4, 316, 316]}, "optical_permittivity_along_a_b_c": {"PBEsol on the r²SCAN+rVV10 structure": [6.3, 6.3, 5.7], "PBEsol": [6.33, 6.33, 5.74], "LDA": [6.5, 6.5, 5.95]}, "normal to the film": {"static_permittivity's_numerical_range": {"r²SCAN+rVV10": [34.1, 35.7], "PBEsol": [37.0, 39.2], "LDA": [44.6, 46.2]}, "permittivity_between_fields_of_±1_MV_per_cm": {"r²SCAN+rVV10": 35.3, "PBEsol": 38.7, "LDA": 46.9}, "polarisation_gained_in_each_field_uC_per_cm2": {"r²SCAN+rVV10": [3.23, 2.84], "PBEsol": [3.56, 3.11], "LDA": [4.63, 3.51]}, "energy_stored_in_each_field_J_per_cm3": {"r²SCAN+rVV10": [1.63, 1.41], "PBEsol": [1.84, 1.53], "LDA": [2.45, 1.68]}}, "soft_mode_along_a_b_c_per_cm": {"r²SCAN+rVV10": [79, 79, 93], "PBEsol": [68, 68, 79], "LDA": [87, 87, 172]}, "its_share_of_the_ions'_permittivity": {"r²SCAN+rVV10": [0.55, 0.55, 0.1], "PBEsol": [0.55, 0.55, 0.11], "LDA": [0.81, 0.81, 0.26]}, "the_cell's_lowest_and_highest_optical_vibration_per_cm": {"PBEsol": [68, 787]}, "gap_eV": {"r²SCAN+rVV10": 2.32, "PBEsol": 1.91, "LDA": 1.84, "HSE06": 3.44, "dielectric-dependent hybrid": 3.4}, "dielectric-dependent_hybrid's_share_of_exact_exchange": 0.164, "space_group": {"r²SCAN+rVV10": "Pm, with a polar distortion", "PBEsol": "Pm, with a polar distortion", "LDA": "P4mm, with a polar distortion"}, "a_b_c_A": {"r²SCAN+rVV10": [3.938, 3.938, 4.035], "PBEsol": [3.926, 3.926, 4.023], "LDA": [3.885, 3.885, 3.973]}, "angles_deg": {"r²SCAN+rVV10": [89.9, 89.9, 90.0], "PBEsol": [89.9, 89.9, 90.0], "LDA": [90.0, 90.0, 90.0]}, "volume_per_formula_unit_A3": {"r²SCAN+rVV10": 62.59, "PBEsol": 62.0, "LDA": 59.97}, "mean_polar_shift_of_Ti_along_a_b_c_A": {"r²SCAN+rVV10": [-0.037, -0.037, -0.146], "PBEsol": [-0.032, -0.032, -0.145], "LDA": [0.0, 0.0, -0.118]}, "polarisation_of_the_ions'_shifts_by_formal_charges_uC_per_cm2": {"r²SCAN+rVV10": 20.9, "PBEsol": 20.9, "LDA": 16.7}, "mean_angle_at_the_anions_that_join_octahedra_deg": {"r²SCAN+rVV10": 173.7, "PBEsol": 173.8, "LDA": 175.6}, "as_a_film": {"normal_along_a_b_c": [0.0, 0.0, 1.0], "mean_stress_in_the_plane_GPa": {"r²SCAN+rVV10": -1.5, "PBEsol": -1.5, "LDA": -2.6}, "energy_over_the_stress-free_cell_meV_per_formula_unit": {"r²SCAN+rVV10": 5.8, "PBEsol": 5.7, "LDA": 8.4}}, "what_explains_them_in_r²SCAN+rVV10": {"by_element": {"Ba": {"mean_bond_A": 2.812, "shortest_bond_A": 2.75, "coordination": 11.9, "largest_shift_A": 0.09, "mean_PBEsol_born_charge_along_a_b_c_e": [2.76, 2.76, 2.83]}, "Sr": {"mean_bond_A": 2.777, "shortest_bond_A": 2.689, "coordination": 11.8, "largest_shift_A": 0.12, "mean_PBEsol_born_charge_along_a_b_c_e": [2.58, 2.58, 2.65]}, "Ti": {"mean_bond_A": 1.954, "shortest_bond_A": 1.836, "coordination": 5.5, "largest_shift_A": 0.18, "mean_PBEsol_born_charge_along_a_b_c_e": [6.94, 6.94, 5.81]}, "O": {"largest_shift_A": 0.05, "mean_PBEsol_born_charge_along_a_b_c_e": [-3.22, -3.22, -2.87]}}, "framework's_bonds": {"ideal": 24, "lost": 0, "new": 0}, "valence_edge": {"over_the_mean_potential_at_the_oxygen_cores_eV": 122.22, "elements'_shares": {"O": 0.99}}, "conduction_edge": {"over_the_mean_potential_at_the_oxygen_cores_eV": 124.54, "elements'_shares": {"Ti": 0.95}}}, "changes": {"from": "perovskite SrTiO₃ with 3 Ba for Sr in 4 formula units, in the lowest arrangement found, as a (001) film at 0% biaxial strain", "1000 over the static permittivity normal to the film": {"r²SCAN+rVV10": 14.5, "PBEsol": 13.6, "LDA": 15.7, "methods_agree_on_the_sign": "yes"}, "1000 over the mean static permittivity": {"r²SCAN+rVV10": -9.7, "PBEsol": -9.4, "LDA": -2.4, "methods_agree_on_the_sign": "yes"}, "the permittivity between fields of ±1 MV/cm normal to the film": {"r²SCAN+rVV10": -241.7, "PBEsol": -241.3, "LDA": -203.1, "methods_agree_on_the_sign": "yes"}, "the gap, in eV": {"r²SCAN+rVV10": -0.31, "PBEsol": -0.31, "LDA": -0.19, "HSE06": -0.3, "dielectric-dependent hybrid": -0.33, "methods_agree_on_the_sign": "yes"}}, "r²SCAN+rVV10_structure": {"cell_A": [[3.938, 3.938, 0.0], [3.938, -3.938, 0.0], [-0.012, -0.012, -8.07]], "fractional_positions": {"Ba": "0.9979 0.0000 0.5047; 0.4981 0.5000 0.5047; 0.4982 0.5000 0.0041", "Sr": "0.9959 0.0000 0.0087", "Ti": "0.9940 0.5000 0.7653; 0.9934 0.5000 0.2591; 0.4937 0.0000 0.7653; 0.4930 0.0000 0.2591", "O": "0.0011 0.5000 0.4894; 0.0017 0.5000 0.9928; 0.2523 0.2481 0.7496; 0.5013 0.0000 0.4894; 0.2512 0.2470 0.2416; 0.5028 0.0000 0.9928; 0.2523 0.7519 0.7496; 0.2512 0.7530 0.2416; 0.7550 0.2492 0.7499; 0.7550 0.7508 0.7499; 0.7560 0.2483 0.2413; 0.7560 0.7517 0.2413"}}, "notes_on_the_results": {"doubts": ["The functionals end in different space groups, which adds to their differences.", "The dopants have one of several orientations to the film, the same at every strain. In the stress-free cell, PBEsol's permittivity is 88.6 normal to this plane, and 73.4 to 88.6 over the planes that are equivalent without dopants or distortions.", "In r²SCAN+rVV10, PBEsol and the LDA the cell is polar, so its permittivity may be a frozen ferroelectric's, and far from that at room temperature."]}, "run_times": ["a search with the learned potential PET-MAD, 2 runs (20 atoms): 95 to 102 s each on 16 vCPUs (AMD EPYC).", "PBEsol relaxation in VASP, 7 runs (20 atoms): 146 to 537 s each on 16 vCPUs (AMD EPYC, Intel Xeon).", "PBEsol forces on displaced atoms in VASP, 8 runs (20 atoms): 802 to 1,445 s each on 16 vCPUs (AMD EPYC).", "r²SCAN+rVV10 relaxation in VASP, 2 runs (20 atoms): 811 to 1,012 s each on 16 vCPUs (AMD EPYC).", "PBEsol permittivity and Born charges by perturbation theory in VASP, 3 runs (20 atoms): 802 to 1,709 s each on 16 vCPUs (AMD EPYC).", "r²SCAN+rVV10 forces on displaced atoms in VASP, 10 runs (20 atoms): 606 to 1,011 s each on 16 vCPUs (AMD EPYC, Intel Xeon).", "r²SCAN+rVV10 relaxation under constant forces in VASP, 2 runs (20 atoms): 847 to 888 s each on 16 vCPUs (AMD EPYC, Intel Xeon).", "r²SCAN+rVV10 levels on a fine mesh in VASP (20 atoms): 275 s on 16 vCPUs (AMD EPYC).", "PBEsol relaxation under constant forces in VASP, 2 runs (20 atoms): 223 to 322 s each on 16 vCPUs (AMD EPYC, Intel Xeon).", "PBEsol levels on a fine mesh in VASP, 3 runs (20 atoms): 173 to 254 s each on 16 vCPUs (AMD EPYC).", "LDA relaxation in VASP, 2 runs (20 atoms): 261 to 351 s each on 16 vCPUs (AMD EPYC, Intel Xeon).", "LDA forces on displaced atoms in VASP, 3 runs (20 atoms): 275 to 767 s each on 16 vCPUs (AMD EPYC).", "LDA permittivity and Born charges by perturbation theory in VASP (20 atoms): 629 s on 16 vCPUs (AMD EPYC).", "LDA relaxation under constant forces in VASP, 2 runs (20 atoms): 200 to 210 s each on 16 vCPUs (AMD EPYC).", "LDA levels on a fine mesh in VASP (20 atoms): 180 s on 16 vCPUs (AMD EPYC).", "HSE06 single point in VASP, 2 runs (20 atoms): 292 to 405 s each on 32 vCPUs (AMD EPYC, Intel Xeon).", "dielectric-dependent hybrid single point in VASP (20 atoms): 358 s on 32 vCPUs (AMD EPYC)."]}